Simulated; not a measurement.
{"formula": "Y3Au3Bi4", "space_group": "I-43d", "property": "point defect", "of": {"defect": "Zr on Y's site"}, "method": {"name": "DD-RSH-CAM supercell at one k-point, with the atoms held where r²SCAN+rVV10 left them after a search in PBEsol, and corrected for its size", "program": "VASP 6.6.1, with our DFT code for the band gap and the permittivities, and pydefect 0.10.1 for the correction", "known_error": "Seventeen donors' levels were 0.19 eV from measured ones on average, but the six deeper than 0.1 eV were 0.4 off and the worst 1.7."}, "notes": ["Charges from +1 to −1 were calculated, in a supercell of 60 atoms whose images lie 10.1 Å apart. There, at one mean-value k-point, away from Γ, VASP relaxed ten defect structures with PBEsol, and then, with r²SCAN+rVV10, the best at each charge that the defect held. A relaxation stops, often at its first step in the second functional, once it is predicted to gain under 4 meV more in the first or 8 meV in the second, and that gain is counted. One that runs out of steps may have up to 50 meV left. The size correction (after Kumagai and Oba) uses a static permittivity of 38.", "Only the nearest neighbours are listed, so longer bonds may be left out.", "A shallow level's depth isn't the hybrid's own, since the model takes its mass and permittivity from the study in r²SCAN.", "The remaining notes are on the crystal's structure and ground state.", "Without spin–orbit coupling, the gap in r²SCAN+rVV10 of a compound of Pb, Bi or Po can be far wider than the real one, as it is in PbTe and Bi₂Te₃.", "With spin–orbit coupling a gap in r²SCAN+rVV10 is usually too narrow, so it needn't be nearer the real one than the gap without."], "caution": "Some of these results are doubtful; see the notes after them.", "structure": {"cell": {"a": 10.061}, "sites": [["Y", "12a", 0.375, 0, 0.25], ["Au", "12b", 0.875, 0, 0.25], ["Bi", "16c", 0.0904, 0.0904, 0.0904]], "relaxed_in": "r²SCAN+rVV10", "starting_structure": "a calculated one from the Alexandria database"}, "values": {"host_band_gap_eV": 0.6, "stable_charges": [1, 0], "transition_levels": [{"charges": "+1/0", "above_valence_band_eV": 0.6, "below_conduction_band_eV": 0.0, "kind": "shallow donor"}]}, "ground_state": {"method": "r²SCAN+rVV10", "program": "our DFT code", "energy_above_hull_meV_per_atom": 0, "magnetic_order": "none"}, "notes_on_the_results": {"notes": ["VASP then ran DD-RSH-CAM on two of the defect's structures and on the perfect cell, with the atoms held. Those are the states that were stable in r²SCAN or might become so, with any other spin that lay lowest in PBEsol but that neither of the two could hold, and the hybrid hasn't tested any other charge. The valence-band top is the perfect cell's highest level, moved by r²SCAN's step from its k-point to the true top, and the gap of 0.6 eV is DD-RSH-CAM's by our DFT code. These values leave out spin–orbit coupling, which narrows the ground state's gap by 0.18 eV. DD-RSH-CAM's share of exact exchange falls from 100% at short range to 3% at long range, which is the inverse of the crystal's electronic permittivity, and is half way between at 0.4 Å. Where a band edge is made of d levels whose shell isn't full, DD-RSH-CAM's gap can be far too wide: by 1 to 3 eV in the monoxides from MnO to NiO (Liu et al., 2020, J. Phys.: Condens. Matter 32, 015502). In our tests it is 0.7 eV too wide in TiO₂, whose shell is empty, and in LiCoO₂, whose cobalt has no moment, it is 6.5 eV where HSE06 gives 4.2.", "As the Fermi level rises through the gap, the defect's charge goes from +1 to 0. (+1/0) is shallow: no deeper state of its electron was found, and a hydrogen-like model with a calculated band mass of 0.19 free-electron masses binds it by under 0.01 eV. No negative state was found to be stable in the gap.", "Counting from the valence-band top, the study from r²SCAN+rVV10's energies, in HSE06's gap of 0.7 eV, has (+1/0) shallow, under 0.01 eV from the conduction-band bottom by a hydrogen-like model.", "At a charge of +1, it has 4 Au at 2.96 to 3.01 Å and 8 Bi at 3.28 to 3.59 Å, where Y had 4 Au at 3.08 Å and 8 Bi at 3.41 to 3.56 Å.", "Where Zr has a partly filled d or f shell, its levels are less sure, since its structures and spins come from semilocal functionals, and a hybrid too can misplace such a shell. At a charge of −1 the extra electrons spread widely from each of the search's usual starting structures that settled in PBEsol, whose conduction band lies too low. So four distorted starting structures were relaxed again at a k-point where that band lies 0.18 eV higher. None gave a settled structure with those electrons localised in the gap. A DX centre isn't ruled out.", "The remaining notes are on the crystal's structure and ground state.", "The ground state's band edges weren't searched for again with spin–orbit coupling, so its gap with that may be too wide."]}, "run_times": {"this_property": ["Our DFT code, r²SCAN DFPT permittivity and Born charges with their ground state (20 atoms, 5×5×5 k-mesh, further k-points of its own for the field's response): 95 s on 16 vCPUs (AMD EPYC).", "Our DFT code, RPA@r²SCAN dielectric matrix at one q-point with its ground state (20 atoms, 1 k-point, 2,124 empty bands, 100 eV screening cutoff): 71 s on 16 vCPUs (AMD EPYC).", "Our DFT code, DD-RSH-CAM single point (20 atoms, 3×3×3 k-mesh): 2.2 min on 16 vCPUs (AMD EPYC).", "Our DFT code, DD-RSH-CAM's screened stand-in single point with band energies (20 atoms, 3×3×3 k-mesh, bands at 3 k-points): 3.3 min on 16 vCPUs (AMD EPYC).", "Our DFT code, r²SCAN single point, 2 runs (20 atoms): 17 s (3×3×3 k-mesh) and 31 s (5×5×5 k-mesh) on 4 vCPUs (AMD EPYC).", "Our DFT code, r²SCAN single point with band energies, 3 runs (20 atoms, 4×4×4 k-mesh): from 13 s (bands at 20 k-points) to 18 s (bands at 19 k-points) on 16 vCPUs (AMD EPYC), summing to 47 s.", "Our DFT code, r²SCAN single point with band energies (20 atoms, 32 k-points, bands at 4 k-points): 23 s on 4 vCPUs (AMD EPYC).", "Our DFT code, HSE06 single point with band energies (20 atoms, 3×3×3 k-mesh, bands at 3 k-points): 2.8 min on 16 vCPUs (AMD EPYC).", "Our DFT code, r²SCAN DFPT Γ-point phonons, permittivity and Born charges with their ground state (20 atoms, 5×5×5 k-mesh, further k-points of its own for the field's response): 4.3 min on 16 vCPUs (AMD EPYC).", "pydefect, finite-size charge corrections, 11 runs: 2 to 3 s each on 4 vCPUs (AMD EPYC), summing to 25 s.", "Its runs, timed or not, include those on the perfect crystal, and the semilocal search for the defect's structures."]}}